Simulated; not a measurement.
{"formula": "Rb2CuAuBr6", "space_group": "I4/mmm", "property": "phonon spectrum", "method": {"name": "harmonic phonons by finite displacements in r²SCAN+rVV10", "program": "The DFT code for the forces and phonopy 4.13 for the interpolation, with our own scripts for the force constants and sums", "known_error": "In our tests of r²SCAN on insulators without moments, the highest optical frequency at Γ, without any longitudinal shift, was typically 1.3% from the measured one (91 crystals) and the entropy at 298 K 1.2% (62), with nine in ten within about 6 and 4%, but one soft polar mode was 30% too low."}, "notes": ["The force constants are from frozen waves at 4 distinct wavevectors, on a superlattice that is at least 14 Å across.", "The LO–TO splitting is from Born charges and ε∞ found by perturbation theory with r²SCAN.", "The optical frequencies at Γ are without the shift of the longitudinal modes.", "The sums over the modes are given whether or not the crystal survives to each temperature, and leave out anharmonicity and thermal expansion.", "An instability between the calculated wavevectors could be missed, as could a weak one to a uniform strain.", "The Debye temperature is that of a Debye spectrum with the same mean frequency, and can lie far from the usual one, which rests on the sound waves.", "The dispersion's lines are in the reciprocal axes of the conventional cell, and run from Γ up to the wave that doubles the primitive cell. A point with * is interpolated, which is least sure for the lowest branches, and can make a real mode imaginary. At ζ = 0 the longitudinal modes have their shift for that direction.", "Wavevectors q are in the reciprocal axes of the conventional cell.", "The values leave out spin–orbit coupling.", "The remaining notes are on the crystal's structure and ground state.", "r²SCAN+rVV10 puts Cu's and Ag's filled d levels too high, so such a compound's gap is typically 1 to 2 eV too narrow, and can close."], "caution": "Some of these results are doubtful; see the notes after them.", "values": {"has_imaginary_modes": null, "highest_frequency_cm-1": 290, "optical_frequencies_at_gamma_cm-1": [10, 16, 16, 44, 45, 46, 46, 47, 47, 54, 62, 62, 80, 80, 80, 86, 86, 90, 97, 105, 105, 135, 151, 200, 222, 222, 284], "highest_longitudinal_frequency_at_gamma_cm-1": 290, "frequencies_at_zone_boundary_cm-1": {"q = (0, 0, 1)": [12, 25, 25, 34, 34, 43, 44, 44, 48, 48, 51, 54, 63, 65, 65, 73, 73, 75, 81, 85, 85, 98, 104, 104, 135, 167, 192, 222, 222, 285], "q = (1/2, 1/2, 0)": [17, 30, 32, 36, 37, 38, 44, 46, 48, 48, 49, 59, 62, 66, 68, 71, 77, 81, 85, 86, 86, 88, 100, 100, 147, 162, 185, 221, 221, 285], "q = (1/2, 0, 1/2)": [29, 31, 31, 33, 41, 42, 45, 46, 49, 50, 52, 52, 54, 63, 65, 75, 77, 77, 77, 82, 83, 92, 96, 101, 156, 171, 182, 216, 226, 285]}, "dispersion_cm-1": {"(ζ, 0, 0)": {"ζ = 0": [0, 0, 0, 10, 16, 16, 44, 45, 46, 47, 47, 48, 54, 62, 67, 80, 80, 80, 86, 87, 90, 97, 105, 106, 135, 151, 200, 222, 223, 284], "ζ = 1/2*": [23, 28, 32, 35, 38, 43, 46, 47, 47, 49, 51, 51, 54, 61, 63, 73, 77, 78, 81, 82, 87, 92, 96, 101, 156, 168, 184, 216, 226, 285], "ζ = 1": [12, 25, 25, 34, 34, 43, 44, 44, 48, 48, 51, 54, 63, 65, 65, 73, 73, 75, 81, 85, 85, 98, 104, 104, 135, 167, 192, 222, 222, 285]}, "(ζ, ζ, 0)": {"ζ = 0": [0, 0, 0, 10, 16, 16, 44, 45, 46, 47, 47, 48, 54, 62, 67, 80, 80, 80, 86, 87, 90, 97, 105, 106, 135, 151, 200, 222, 223, 284], "ζ = 1/4*": [17, 17, 22, 28, 36, 40, 46, 46, 46, 47, 50, 51, 51, 65, 65, 75, 80, 80, 81, 85, 89, 93, 98, 103, 145, 166, 187, 222, 222, 285], "ζ = 1/2": [17, 30, 32, 36, 37, 38, 44, 46, 48, 48, 49, 59, 62, 66, 68, 71, 77, 81, 85, 86, 86, 88, 100, 100, 147, 162, 185, 221, 221, 285]}, "(0, 0, ζ)": {"ζ = 0": [0, 0, 0, 10, 16, 16, 44, 46, 46, 47, 47, 54, 58, 62, 62, 80, 80, 83, 86, 86, 93, 97, 105, 105, 135, 151, 200, 222, 222, 290], "ζ = 1/2*": [11, 16, 16, 27, 27, 39, 43, 46, 46, 48, 48, 54, 62, 64, 64, 76, 76, 78, 83, 85, 85, 97, 105, 105, 135, 160, 196, 222, 222, 288], "ζ = 1": [12, 25, 25, 34, 34, 43, 44, 44, 48, 48, 51, 54, 63, 65, 65, 73, 73, 75, 81, 85, 85, 98, 104, 104, 135, 167, 192, 222, 222, 285]}}, "density_of_states": {"bin_width_cm-1": 20, "percent_of_modes": [2, 15, 26, 17, 16, 4, 0, 3, 4, 3, 2, 5, 0, 0, 3]}, "mean_frequency_cm-1": 89, "mean_frequency_by_element_cm-1": {"Rb": 48, "Cu": 122, "Au": 107, "Br": 94}, "debye_temperature_of_the_mean_frequency_K": 170, "widest_gap_cm-1": 58, "branch_groups": [{"branches": 24, "range_cm-1": [0, 106], "kinetic_energy_percent": {"Br": 56, "Rb": 25}}, {"branches": 3, "range_cm-1": [135, 200], "kinetic_energy_percent": {"Br": 97}}, {"branches": 2, "range_cm-1": [216, 226], "kinetic_energy_percent": {"Br": 62, "Au": 38}}, {"branches": 1, "range_cm-1": [284, 290], "kinetic_energy_percent": {"Cu": 69, "Br": 31}}], "zero_point_energy_meV_per_atom": 16.5, "vibrational_free_energy_meV_per_atom": {"50 K": 14, "100 K": 3, "200 K": -34, "298 K": -82, "600 K": -275, "1000 K": -590}, "vibrational_entropy_J_per_K_mol_atoms": {"50 K": 13.6, "100 K": 26.7, "200 K": 42.4, "298 K": 52.0, "600 K": 69.3, "1000 K": 82.0}, "isochoric_heat_capacity_J_per_K_mol_atoms": {"50 K": 16.1, "100 K": 21.2, "200 K": 23.8, "298 K": 24.4, "600 K": 24.8, "1000 K": 24.9}, "isochoric_specific_heat_at_298_K_J_per_g_K": 0.268, "mean_on_site_force_constant_N_per_m": {"Rb": 12, "Cu": 86, "Au": 192, "Br": 60}, "rms_displacement_along_one_axis_at_298_K_Å": null, "rms_displacement_along_one_axis_at_0_K_Å": null, "rms_displacement_by_axis_at_298_K_Å": null}, "structure": {"cell": {"a": 7.419, "c": 10.958}, "sites": [["Rb", "4d", 0, 0.5, 0.25], ["Cu", "2a", 0, 0, 0], ["Au", "2b", 0, 0, 0.5], ["Br", "4e", 0, 0, 0.2115], ["Br", "8h", 0.2619, 0.2619, 0]], "relaxed_in": "r²SCAN+rVV10", "starting_structure": "a calculated one from the Open Quantum Materials Database"}, "ground_state": {"method": "r²SCAN+rVV10", "program": "dft", "energy_above_hull_meV_per_atom": 0, "magnetic_order": "none"}, "notes_on_the_results": {"notes": ["The zone's boundary is listed only where a wave doubles the cell. The softest mode there has 100% of its kinetic energy on Br, and moves the atoms mostly perpendicular to c. Br moves furthest.", "A mode at Γ or on the zone's boundary is too soft, beside the calculation's noise, to be sure of its frequency or that it's real, so the displacements are unsettled and may be far off, and the sums at 50 to 200 K are less sure than the rest."]}, "run_times": {"this_property": ["r²SCAN+rVV10 single point (10 atoms, 6×6×6 k-mesh): 26 s on 4 vCPUs (Intel Xeon).", "r²SCAN+rVV10 single point, 31 runs: from 9 s (10 atoms, 6×6×6 k-mesh) to 79 s (20 atoms, 108 k-points) on 16 vCPUs, summing to 19 min.", "r²SCAN DFPT permittivity and Born charges with their ground state (10 atoms, 5×5×5 k-mesh, 14×14×14 k-mesh for the density and further k-points of its own for the field's response): 65 s on 16 vCPUs (AMD EPYC).", "phonopy, phonon spectrum and thermal properties from given force constants (10 atoms): 3 s on 4 vCPUs (AMD EPYC).", "phonopy, phonon density of states from given force constants (10 atoms): 2 s on 4 vCPUs (AMD EPYC).", "phonopy, phonon dispersion from given force constants (10 atoms): 2 s on 4 vCPUs (AMD EPYC).", "Together these used 5.4 vCPU-hours."]}}